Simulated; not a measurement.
{"formula": "Na2MgSe2", "space_group": "Ibam", "property": "refractive index and optical absorption", "method": {"name": "r²SCAN+rVV10 by independent particles, moved to HSE06's gap, without excitons, local fields, phonons or spin–orbit coupling", "program": "dft", "known_error": "In our tests on 54 crystals with direct gaps over 1.2 eV, it missed the refractive index measured below the gap by 3% on average, while Abbe numbers were about a quarter too high, and absorption near the edge was often only half the measured."}, "notes": ["The onsets share the error of HSE06's gap. In our tests on 150 semiconductors to which it gave 1 to 4 eV, HSE06 missed the measured gap by 0.3 eV on average, and was up to about 1 eV too narrow in ionic ones.", "The remaining notes are on the crystal's structure and ground state.", "The gap in r²SCAN+rVV10 is typically 20 to 30% too narrow, by our tests."], "caution": "Some of these results are doubtful; see the notes after them.", "structure": {"cell": {"a": 6.982, "b": 11.354, "c": 6.284}, "sites": [["Na", "8j", 0.1368, 0.3587, 0], ["Mg", "4a", 0, 0, 0.25], ["Se", "8j", 0.2246, 0.1127, 0]], "relaxed_in": "r²SCAN+rVV10", "starting_structure": "a calculated one, made by putting other elements into a structure from the Materials Project or the Crystallography Open Database and relaxing it with the learned potential PET-OMat"}, "values": {"refractive_index_at_long_wavelengths": 2.04, "electronic_permittivity": 4.15, "refractive_index_at_589_nm": 2.13, "refractive_index_at_589_nm_by_polarisation": {"along a": 2.15, "along b": 2.09, "along c": 2.16}, "birefringence_at_long_wavelengths": 0.058, "birefringence_at_589_nm": 0.072, "abbe_number": 14, "onset_of_direct_absorption_at_1_per_μm_eV": 3.25, "onset_above_band_gap_eV": 0.1, "onset_of_direct_absorption_at_10_per_μm_eV": 4.23, "direct_absorption_at_589_nm_per_μm": 0, "efficiency_of_an_ideal_solar_cell_0.5_μm_thick_by_direct_absorption_percent": 2.5}, "ground_state": {"method": "r²SCAN+rVV10", "program": "dft", "energy_above_hull_meV_per_atom": 31, "magnetic_order": "none"}, "notes_on_the_results": {"notes": ["Every transition is moved up by 0.31 eV, which makes the least direct gap 3.15 eV, as in HSE06. That is also its band gap.", "The transition across r²SCAN+rVV10's least direct gap, at Γ, is allowed: its Kane energy 2|p|²/m is 3.35 eV, as a mean over polarisations (0.00 along a, 0.00 along b and 10 along c).", "Some polarisation reaches 1 per μm at 3.17 eV, and at 3.48 eV all of them do, a spread of 0.31 eV. By axis, it is first reached at 3.48 eV along a, 3.37 eV along b and 3.17 eV along c.", "Up to 10 eV, the mean ε₂, smoothed by 0.1 eV, has a peak of 7.4 at 5.8 eV.", "Sunlight (AM1.5G) offers 1.2 mA/cm² above the band gap of 3.15 eV, of which a film 500 nm thick on a mirror, with no reflection at its front, absorbs 1.0. With only the radiative loss of a perfect absorber with that gap, a film's efficiency would be 2.5%.", "Spin–orbit coupling, which is left out, narrows the band gap by 0.06 eV, and may move the onsets by as much.", "The remaining notes are on the crystal's structure and ground state.", "The crystal lies 31 meV per atom above another structure of this formula, one from our own calculations in space group P2_1/c."]}, "run_times": {"this_property": ["HSE06 single point with band energies (10 atoms, 48 k-points, bands at 4 k-points): 18 s on 16 vCPUs (Intel Xeon).", "r²SCAN+rVV10 single point with independent-particle optics (10 atoms, 72 k-points, 36-point k-mesh for the optics, 106 bands, k·p interpolation between the k-points): 66 s on 4 vCPUs (Intel Xeon).", "r²SCAN+rVV10 single point with independent-particle optics (10 atoms, 72 k-points, 1 k-point for the optics, 21 empty bands): 35 s on 4 vCPUs (Intel Xeon).", "Together these used 12 vCPU-minutes."]}}